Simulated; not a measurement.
{"formula": "TaNbRu2Sb2", "space_group": "Pm", "property": "electric field gradients and quadrupole couplings", "method": {"name": "r²SCAN", "program": "dft", "known_error": "In our tests on 74 crystals, 83 quadrupole couplings of various elements lay typically 10% from the measured ones, and within 25% four times in five, though small ones can be far off."}, "notes": ["The gradients are for atoms at rest. Vzz is the tensor's principal value of largest size. A coupling is the size of eQVzz/h, for the isotope's tabulated quadrupole moment Q (Stone, IAEA, INDC(NDS)-0833, 2021). A site's number counts its element's sites in the structure's order.", "Spin–orbit coupling is left out, which can move the gradients at and beside Ta and Sb. In our tests it moved some heavy elements' by next to nothing, and Bi's in Bi₂Se₃ by over half."], "caution": "Some of these results are doubtful; see the notes after them.", "values": {"sites": {"Ta1": {"Vzz_1e21_V_per_m2": 0.195, "asymmetry": 0.05, "isotope": "181Ta", "quadrupole_coupling_size_MHz": 14.9, "highest_NQR_line_MHz": 3.2}, "Ta2": {"Vzz_1e21_V_per_m2": 0.31, "asymmetry": 0.05, "isotope": "181Ta", "quadrupole_coupling_size_MHz": 23.8, "highest_NQR_line_MHz": 5.11}, "Ta3": {"Vzz_1e21_V_per_m2": 0.193, "asymmetry": 0.82, "isotope": "181Ta", "quadrupole_coupling_size_MHz": 14.8, "highest_NQR_line_MHz": 2.94}, "Ta4": {"Vzz_1e21_V_per_m2": -0.163, "asymmetry": 0.55, "isotope": "181Ta", "quadrupole_coupling_size_MHz": 12.5, "highest_NQR_line_MHz": 2.6}, "Nb1": {"Vzz_1e21_V_per_m2": -0.123, "asymmetry": 0.45, "isotope": "93Nb", "quadrupole_coupling_size_MHz": 0.951, "highest_NQR_line_MHz": 0.156}, "Nb2": {"Vzz_1e21_V_per_m2": 0.104, "asymmetry": 0.82, "isotope": "93Nb", "quadrupole_coupling_size_MHz": 0.805, "highest_NQR_line_MHz": 0.127}, "Nb3": {"Vzz_1e21_V_per_m2": -0.111, "asymmetry": 1.0, "isotope": "93Nb", "quadrupole_coupling_size_MHz": 0.861, "highest_NQR_line_MHz": 0.131}, "Nb4": {"Vzz_1e21_V_per_m2": -0.1, "asymmetry": 0.57, "isotope": "93Nb", "quadrupole_coupling_size_MHz": 0.776, "highest_NQR_line_MHz": 0.126}, "Ru1": {"Vzz_1e21_V_per_m2": 0.065, "asymmetry": 0.04, "isotope": "101Ru", "quadrupole_coupling_size_MHz": 0.728, "highest_NQR_line_MHz": 0.218}, "Ru2": {"Vzz_1e21_V_per_m2": -0.66, "asymmetry": 0.17, "isotope": "101Ru", "quadrupole_coupling_size_MHz": 7.3, "highest_NQR_line_MHz": 2.18}, "Ru3": {"Vzz_1e21_V_per_m2": 0.71, "asymmetry": 0.66, "isotope": "101Ru", "quadrupole_coupling_size_MHz": 7.87, "highest_NQR_line_MHz": 2.2}, "Ru4": {"Vzz_1e21_V_per_m2": -0.65, "asymmetry": 0.29, "isotope": "101Ru", "quadrupole_coupling_size_MHz": 7.28, "highest_NQR_line_MHz": 2.15}, "Ru5": {"Vzz_1e21_V_per_m2": -0.65, "asymmetry": 0.93, "isotope": "101Ru", "quadrupole_coupling_size_MHz": 7.27, "highest_NQR_line_MHz": 1.95}, "Ru6": {"Vzz_1e21_V_per_m2": 0.67, "asymmetry": 0.06, "isotope": "101Ru", "quadrupole_coupling_size_MHz": 7.5, "highest_NQR_line_MHz": 2.25}, "Ru7": {"Vzz_1e21_V_per_m2": 0.67, "asymmetry": 0.88, "isotope": "101Ru", "quadrupole_coupling_size_MHz": 7.49, "highest_NQR_line_MHz": 2.02}, "Ru8": {"Vzz_1e21_V_per_m2": -0.7, "asymmetry": 0.13, "isotope": "101Ru", "quadrupole_coupling_size_MHz": 7.78, "highest_NQR_line_MHz": 2.32}, "Sb1": {"Vzz_1e21_V_per_m2": 2.13, "asymmetry": 0.11, "Vzz_axis": "at 54° to its shortest bond (to Ru)", "isotope": "121Sb", "quadrupole_coupling_size_MHz": 27.9, "highest_NQR_line_MHz": 8.36}, "Sb2": {"Vzz_1e21_V_per_m2": 1.3, "asymmetry": 0.07, "Vzz_axis": "at 57° to its shortest bond (to Ru)", "isotope": "121Sb", "quadrupole_coupling_size_MHz": 17.0, "highest_NQR_line_MHz": 5.11}, "Sb3": {"Vzz_1e21_V_per_m2": 1.1, "asymmetry": 0.78, "Vzz_axis": "at 53° to its shortest bond (to Ru)", "isotope": "121Sb", "quadrupole_coupling_size_MHz": 14.4, "highest_NQR_line_MHz": 3.95}, "Sb4": {"Vzz_1e21_V_per_m2": -0.8, "asymmetry": 0.15, "Vzz_axis": "towards a neighbouring Ru", "isotope": "121Sb", "quadrupole_coupling_size_MHz": 10.5, "highest_NQR_line_MHz": 3.14}, "Sb5": {"Vzz_1e21_V_per_m2": -0.85, "asymmetry": 0.04, "Vzz_axis": "towards a neighbouring Ru", "isotope": "121Sb", "quadrupole_coupling_size_MHz": 11.2, "highest_NQR_line_MHz": 3.36}, "Sb6": {"Vzz_1e21_V_per_m2": -1.04, "asymmetry": 0.69, "Vzz_axis": "at 54° to its shortest bond (to Ru)", "isotope": "121Sb", "quadrupole_coupling_size_MHz": 13.6, "highest_NQR_line_MHz": 3.79}, "Sb7": {"Vzz_1e21_V_per_m2": -1.27, "asymmetry": 0.37, "Vzz_axis": "along c", "isotope": "121Sb", "quadrupole_coupling_size_MHz": 16.7, "highest_NQR_line_MHz": 4.88}, "Sb8": {"Vzz_1e21_V_per_m2": -2.11, "asymmetry": 0.06, "Vzz_axis": "at 54° to its shortest bond (to Ru)", "isotope": "121Sb", "quadrupole_coupling_size_MHz": 27.6, "highest_NQR_line_MHz": 8.29}}}, "structure": {"cell": {"a": 8.709, "b": 4.354, "c": 13.063, "beta": 109.47}, "sites": [["Ta", "1a", 0, 0, 0], ["Ta", "1a", 0.2499, 0, 0.5], ["Ta", "1a", 0.5, 0, 0.0001], ["Ta", "1b", 0.125, 0.5, 0.75], ["Nb", "1a", 0.7503, 0, 0.5003], ["Nb", "1b", 0.3749, 0.5, 0.2501], ["Nb", "1b", 0.6252, 0.5, 0.7503], ["Nb", "1b", 0.8751, 0.5, 0.25], ["Ru", "1a", 0.1876, 0, 0.8751], ["Ru", "1a", 0.437, 0, 0.3753], ["Ru", "1a", 0.6877, 0, 0.8756], ["Ru", "1a", 0.9383, 0, 0.3753], ["Ru", "1b", 0.0623, 0.5, 0.1245], ["Ru", "1b", 0.3118, 0.5, 0.625], ["Ru", "1b", 0.5622, 0.5, 0.1245], ["Ru", "1b", 0.8134, 0.5, 0.6255], ["Sb", "1a", 0.125, 0, 0.25], ["Sb", "1a", 0.3748, 0, 0.7501], ["Sb", "1a", 0.6249, 0, 0.25], ["Sb", "1a", 0.8754, 0, 0.7503], ["Sb", "1b", 0.0004, 0.5, 0.5002], ["Sb", "1b", 0.25, 0.5, -0.0001], ["Sb", "1b", 0.4998, 0.5, 0.5002], ["Sb", "1b", 0.75, 0.5, 0.0001]], "relaxed_in": "r²SCAN", "starting_structure": "a calculated one from the Open Quantum Materials Database"}, "ground_state": {"method": "r²SCAN", "program": "dft", "energy_above_hull_meV_per_atom": 0, "magnetic_order": "none"}, "notes_on_the_results": {"notes": ["By Löwdin's projections, Sb1's p orbital along the axis of Vzz holds 1.17 electrons, and the two across it 1.18 each on average; Sb2's p orbital along the axis of Vzz holds 1.18 electrons, and the two across it 1.18 each on average; Sb8's p orbital along the axis of Vzz holds 1.18 electrons, and the two across it 1.17 each on average. These counts move charge from anions to cations, so they compare only between sites with like neighbours, and to about 0.03 electron. In our tests an imbalance of under 0.2 electron followed the gradient poorly.", "Where the asymmetry is near 1, Vzz's sign and axis say little.", "The remaining notes are on the crystal's structure and ground state.", "Without spin–orbit coupling, a narrow gap in r²SCAN of a compound of Sb, Te, Hg or Tl can be too wide as well as too narrow."]}, "run_times": {"this_property": ["r²SCAN single point with electric field gradients (24 atoms, 100 k-points): 39 s on 16 vCPUs (AMD EPYC).", "r²SCAN single point (24 atoms, 100 k-points): 49 s on 16 vCPUs (AMD EPYC).", "Together these used 23 vCPU-minutes."]}}